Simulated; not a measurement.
{"formula": "Sm", "space_group": "R-3m", "property": "the elastic constants, and the bulk, shear and Young's moduli, in a hybrid", "method": {"name": "small strains in a hybrid, starting from the crystal as relaxed in r²SCANh", "program": "dft", "run_in": "r²SCANh", "by_quantity": ["elastic constant C₁₁, elastic constant C₁₂, elastic constant C₁₃, elastic constant C₃₃, elastic constant C₄₄, elastic constant C₆₆, isotropic Poisson's ratio, isotropic shear modulus, isotropic Young's modulus: r²SCANh; perhaps far from converged in the k-mesh"], "in_general": "The crystal is strained slightly along each independent direction, in the hybrid that relaxed it and its own magnetic order. Each cell's atoms are relaxed on a coarse k-mesh, and r²SCAN's change of stress on a fine one corrects for that, except in a magnetic or correlated insulator, or where a strain nearly closes r²SCAN's gap. The moduli are Hill's means at 0 K. The DFT code relaxes the crystal and each strained cell's atoms, and gives the stresses. Our own scripts combine them and fit the constants.", "caveats": ["A hybrid's shear constants of a metal may be far from converged on this k-mesh, and any instability may be the mesh's. In one test in PBE0, C₁₁ − C₁₂ ran from −29 to +86 GPa over five meshes.", "Those differ slightly, which adds to the error of any difference between the runs, and can by itself fail a check.", "Our PAW files hold the 4f electrons of Sm in the core, as those of a trivalent ion, so its 4f moments and levels are left out unless a method treats that shell by name."]}, "caution": "Some of these results are doubtful; see the notes after them.", "structure": {"cell": {"a": 3.705, "c": 26.672}, "sites": [["Sm", "3a", 0, 0, 0], ["Sm", "6c", 0, 0, 0.2228]], "relaxed_in": "r²SCANh", "starting_structure": "a measured one from the Crystallography Open Database"}, "values": {"bulk_modulus_in_GPa": 34, "shear_modulus_in_GPa": 24, "Young's_modulus_in_GPa": 58}, "notes_on_the_results": {"notes": ["The DFT code strained the relaxed crystal in r²SCANh. Its largest moment is 0.29 μB. Its stresses are corrected for a coarse k-mesh by runs of r²SCAN. r²SCAN has next to no gap there, so that correction is rough. With unscreened exchange a metal's shear constants may be further off. In our tests of HSE06 on six metals, a third fewer k-points along each axis of the coarse mesh moved the bulk modulus by up to 1% and the shear modulus by up to 17%. None of the six had moments, and a magnet's moduli may move more.", "Elastic constants in GPa (atoms relaxed under strains of about 2%, x along a and y in the plane of a and b): C₁₁ = 70.2, C₁₂ = 20.8, C₁₃ = 12.8, C₃₃ = 75.4, C₄₄ = 20.3, C₁₄ = 4.3.", "A polycrystal, by Hill's mean: bulk modulus 34.3 GPa, shear modulus 23.6 GPa, Young's modulus 57.7 GPa, Poisson's ratio 0.22.", "Held at the hybrid's lattice and not its own, and with its atoms relaxed, r²SCAN gives a bulk modulus of 31.7 GPa and a shear modulus of 21.6 GPa."], "on_the_method": {"caveats": ["The DFT code strained the relaxed crystal in r²SCANh. Its largest moment is 0.29 μB. Its stresses are corrected for a coarse k-mesh by runs of r²SCAN.", "r²SCAN has next to no gap there, so that correction is rough. With unscreened exchange a metal's shear constants may be further off. In our tests of HSE06 on six metals, a third fewer k-points along each axis of the coarse mesh moved the bulk modulus by up to 1% and the shear modulus by up to 17%."]}}, "run_times": {"this_calculation": ["r²SCAN relaxation in a fixed cell for the elastic constants, 10 runs (3 atoms, 20×20×20 k-mesh, spin-polarised): from 4.6 min to 16 min (both of those: 3 steps) on 16 vCPUs, summing to 81 min.", "r²SCANh relaxation in a fixed cell for the elastic constants, 5 runs (3 atoms, 432 k-points, spin-polarised): from 12 min to 28 min (both of those: 4 steps) on 16 vCPUs, summing to 92 min.", "r²SCAN single point for the elastic constants, 5 runs (3 atoms, 432 k-points, spin-polarised): 22 to 68 s each on 4 vCPUs (AMD EPYC), summing to 4.2 min.", "r²SCAN single point for the elastic constants, 10 runs (3 atoms, 20×20×20 k-mesh, spin-polarised): 3.1 to 12 min each on 16 vCPUs, summing to 71 min.", "r²SCANh single point for the elastic constants, unfinished (3 atoms, 675 k-points, spin-polarised): 5.0 h on 16 vCPUs (AMD EPYC).", "Together these used 145 vCPU-hours."]}}